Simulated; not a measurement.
{"material": "amorphous SiO₂/largely crystalline HfO₂ with an oxide layer of 75% Tb and 25% Y", "family": "dipole layers between amorphous silica and largely crystalline hafnia", "design": {"dopant": "Tb", "codopant": "Y", "share": 25}, "added_cations_1e14_per_cm2": {"Tb": 5.44, "Y": 1.81}, "method": "Learned potentials made this structure. NEP89 quenched the two films, and PET-MAD relaxed them, and then, with every mass set to 25 u, melted the middle of the stack at 5000 K, held it at 3200 K for 4.5 ps, cooled it to 1400 K in 9 ps and then to 100 K, and relaxed it. r²SCAN in our DFT code at 500 eV (PAW, Γ point, dipole correction) then relaxed it for up to 12 steps, towards 0.12 eV/Å. Atoms tagged 0 stayed where the potentials put them, and those tagged 2 moved as one body. The undoped stacks' and crystalline oxides' values were calculated beforehand in our DFT code, with the same PAW files. A threshold shift is the vacuum step of a blank, which is the same stack with a layer of HfO₂, less this stack's. The learned potential is poor for open 4f shells, so it melted Y in place of Tb, and only the DFT relaxation tells the two apart. There Tb is trivalent, with its 4f electrons held in the core, so their levels are left out of the gap.", "check_against_measurements": "This method missed its check: for six elements, differences between mean shifts were 0.32 V off, where 0.25 was allowed and predicting no change gives 0.44. That supports a large change's direction, and not its size. The other quantities are unchecked. No measured shift was compared for Tb. Measured with Y alone, in other stacks: −0.14 V for 0.1 nm of its oxide, and −0.22 V for 0.7 nm (Zheng et al., IEEE Transactions on Electron Devices, 2022).", "limits": "There is no silicon channel, gate metal or fixed charge, and the layer was put at the interface by hand. The potentials have no explicit long-range electrostatics. PET-MAD's energies favour large dipoles more than r²SCAN's do, so it probably exaggerates differences between layers. The slab's free faces can set its gap. The melt's height is fixed by an assumed volume for each oxide, which the added thickness mostly repeats.", "note": "This is one small glass. Its step scatters from glass to glass by 0.6 to 1.2 V, depending on the layer, so only the mean of many is a prediction. A state's shares are as our DFT code divides it among the atoms, and another division would give other shares.", "caution": "Some of these results are doubtful; see the notes after them.", "zero_of_the_shifts": "The blank only adds HfO₂ to HfO₂, which should shift nothing, yet its vacuum step lies 0.26 ± 0.05 V from that of the stack with no layer, for an unknown cause. So the zero of these shifts is unsure by about that much, and those from the blank were mostly more negative than the measured ones.", "threshold_shift_of_all_cells_V": {"mean": -0.45, "standard_error": 0.07, "cells": 126, "mean_from_the_stack_with_no_layer": -0.193}, "r2SCAN": {"vacuum_step_hafnia_less_silica_eV": -1.076, "slab_gap_eV": 3.822, "highest_filled_state_shares": {"Si": 0.0, "O": 0.95, "Hf": 0.05, "Y": 0.0, "Tb": 0.0}, "lowest_empty_state_shares": {"Si": 0.01, "O": 0.47, "Hf": 0.26, "Y": 0.2, "Tb": 0.06}, "threshold_shift_V": -0.397, "largest_force_left_eV_per_angstrom": 1.108, "dopants": {"Tb": {"effective_coordination_number": 4.8, "oxygen_bond_angstrom": 2.258, "share_of_its_oxygens_on_Si": 0.56, "share_of_its_oxygens_on_Hf": 0.44}, "Y": {"effective_coordination_number": 5.22, "oxygen_bond_angstrom": 2.274, "share_of_its_oxygens_on_Si": 0.18, "share_of_its_oxygens_on_Hf": 0.91}}, "Si_O_Si_bridges": 41, "oxygens_on_one_Si": 14, "O_O_bonds": 0}, "structure_from_the_learned_potentials": {"cell_angstrom": [10.5, 10.5, 29.0], "elements": "Si Si O O O O O Si O O Si O O O Si O O O Si O O Si Si O O O O Si O O O O Si O Si O Si O Si O O O O O Si O Si Si Si O O Si Si O O O O O O Si O O O O O Si O Si Si O Si O O O O Hf O Hf Hf Hf O O O O O O Hf Hf Hf O O O Hf Hf Hf O O O O O Hf O O O O Hf Hf O O Hf O Hf O O O Hf Hf O O O Hf Hf O O Hf O Hf Hf O Hf O Hf O O O O O O O O O O O O O Y Tb Tb Tb O O O O Tb O O O Y Tb O O O O Tb", "tags": "00011101010000001100100100011011000111101101111110000000010110110001011022212212211211211212211211212222111122221212121212111122212211111111222211111111111111111111", "positions_angstrom": [[7.484, 8.54, 6.218], [7.099, 0.85, 6.206], [1.597, 6.34, 5.875], [3.587, 2.176, 13.025], [5.399, 4.617, 12.206], [7.603, 0.257, 12.082], [4.735, 9.194, 8.884], [1.101, 9.661, 13.177], [6.748, 2.186, 5.34], [9.818, 2.652, 11.468], [2.865, 2.581, 6.343], [6.34, 3.605, 7.45], [8.898, 7.745, 6.264], [1.711, 3.65, 5.906], [1.023, 4.974, 6.517], [5.766, 0.5, 7.106], [2.763, 7.22, 12.589], [5.823, 4.858, 14.816], [5.43, 6.338, 5.981], [4.28, 2.982, 5.702], [6.168, 2.374, 11.081], [6.027, 9.98, 8.356], [9.657, 0.68, 8.036], [4.83, 7.375, 18.572], [5.428, 6.012, 7.596], [2.886, 7.628, 7.832], [1.308, 4.886, 8.119], [6.11, 5.535, 13.334], [1.293, 6.446, 10.428], [9.919, 5.189, 6.325], [6.596, 0.184, 9.712], [8.681, 7.767, 12.115], [6.574, 5.019, 8.233], [10.076, 2.051, 8.831], [5.82, 3.424, 5.909], [9.951, 4.652, 9.804], [6.35, 0.765, 11.212], [2.521, 10.354, 12.688], [1.951, 7.648, 11.28], [6.456, 7.503, 5.552], [1.546, 3.163, 10.128], [10.246, 5.776, 13.304], [7.07, 8.876, 7.766], [0.764, 8.657, 11.884], [5.542, 3.848, 10.797], [6.495, 4.731, 9.816], [8.852, 6.694, 13.263], [3.534, 0.922, 11.983], [3.464, 2.257, 14.658], [3.097, 2.569, 7.942], [2.08, 8.963, 5.746], [1.762, 10.338, 6.576], [2.645, 7.499, 6.228], [8.332, 1.097, 7.226], [2.472, 10.2, 8.02], [7.482, 9.965, 5.406], [10.321, 6.966, 8.276], [2.705, 8.645, 10.262], [4.007, 6.961, 5.538], [0.483, 5.771, 9.209], [10.221, 10.486, 13.234], [2.395, 1.121, 5.822], [9.493, 10.054, 9.159], [4.111, 3.733, 10.061], [0.201, 0.15, 6.906], [9.241, 6.435, 7.154], [7.943, 5.784, 7.846], [10.42, 3.075, 10.043], [3.154, 8.936, 8.754], [3.245, 1.321, 10.445], [2.97, 2.699, 9.561], [5.884, 4.93, 5.254], [5.611, 4.174, 21.73], [5.613, 7.675, 21.723], [8.139, 0.681, 21.924], [6.736, 7.629, 18.95], [8.136, 7.679, 21.921], [4.355, 0.674, 23.307], [3.515, 0.977, 19.621], [9.604, 4.177, 23.319], [2.885, 7.672, 21.914], [2.092, 7.752, 17.975], [9.466, 5.0, 18.116], [0.364, 0.688, 21.726], [4.366, 2.801, 19.977], [8.887, 0.712, 18.991], [4.356, 4.173, 23.313], [6.758, 3.113, 15.53], [10.217, 9.6, 19.189], [5.644, 2.427, 23.687], [2.78, 3.637, 15.25], [0.36, 4.175, 21.736], [9.605, 7.678, 23.308], [1.736, 2.607, 16.782], [5.98, 4.032, 19.442], [3.205, 2.42, 23.742], [8.537, 4.253, 15.492], [0.155, 9.928, 17.414], [0.396, 9.429, 23.67], [6.792, 9.479, 17.788], [1.773, 9.425, 22.203], [0.362, 7.674, 21.726], [2.889, 0.678, 21.917], [3.206, 9.423, 23.728], [1.907, 2.366, 20.102], [6.936, 0.452, 19.371], [2.792, 4.107, 19.653], [6.346, 9.833, 14.695], [8.455, 5.933, 23.741], [9.608, 0.679, 23.311], [5.615, 0.685, 21.728], [1.769, 2.425, 22.216], [0.318, 6.399, 16.33], [5.644, 9.426, 23.675], [7.172, 2.474, 19.97], [7.021, 5.927, 22.212], [8.76, 5.976, 16.39], [8.136, 4.178, 21.933], [3.579, 6.899, 15.302], [3.206, 5.928, 23.739], [3.181, 7.975, 19.635], [7.023, 9.429, 22.211], [5.273, 1.026, 18.336], [2.044, 6.025, 20.024], [5.712, 0.069, 16.496], [4.154, 9.473, 16.056], [4.353, 7.672, 23.302], [1.768, 5.922, 22.215], [8.457, 9.428, 23.739], [0.593, 6.264, 18.332], [0.395, 5.93, 23.687], [7.02, 2.429, 22.218], [1.626, 9.447, 20.024], [7.297, 9.196, 20.179], [9.711, 7.68, 18.838], [4.945, 2.014, 15.36], [6.823, 5.826, 19.967], [4.32, 4.761, 18.448], [4.204, 9.625, 19.876], [10.39, 2.36, 16.538], [8.457, 2.427, 23.746], [5.644, 5.926, 23.679], [0.396, 2.424, 23.69], [2.885, 4.174, 21.93], [6.762, 3.773, 17.536], [8.874, 2.794, 17.965], [1.646, 6.515, 14.501], [8.175, 0.309, 14.31], [4.475, 8.558, 14.005], [7.671, 2.383, 13.873], [4.987, 0.16, 11.96], [5.765, 7.069, 13.341], [2.382, 1.186, 15.256], [4.886, 5.984, 16.701], [7.753, 5.404, 12.985], [2.533, 1.084, 17.871], [8.612, 7.217, 14.77], [2.054, 9.676, 16.553], [9.24, 9.588, 11.174], [7.486, 1.379, 16.345], [1.657, 4.277, 17.991], [1.466, 8.81, 14.508], [7.031, 6.684, 17.178], [9.231, 3.712, 13.215]]}, "structure_after_r2SCAN": {"cell_angstrom": [10.5, 10.5, 29.0], "elements": "Si Si O O O O O Si O O Si O O O Si O O O Si O O Si Si O O O O Si O O O O Si O Si O Si O Si O O O O O Si O Si Si Si O O Si Si O O O O O O Si O O O O O Si O Si Si O Si O O O O Hf O Hf Hf Hf O O O O O O Hf Hf Hf O O O Hf Hf Hf O O O O O Hf O O O O Hf Hf O O Hf O Hf O O O Hf Hf O O O Hf Hf O O Hf O Hf Hf O Hf O Hf O O O O O O O O O O O O O Y Tb Tb Tb O O O O Tb O O O Y Tb O O O O Tb", "tags": "00011101010000001100100100011011000111101101111110000000010110110001011022212212211211211212211211212222111122221212121212111122212211111111222211111111111111111111", "positions_angstrom": [[7.484, 8.54, 6.218], [7.099, 0.85, 6.206], [1.597, 6.34, 5.875], [3.465, 2.244, 12.621], [5.294, 4.63, 12.124], [7.587, 0.256, 12.081], [4.735, 9.194, 8.884], [1.01, 9.669, 12.999], [6.748, 2.186, 5.34], [9.852, 2.718, 11.549], [2.865, 2.581, 6.343], [6.34, 3.605, 7.45], [8.898, 7.745, 6.264], [1.711, 3.65, 5.906], [1.023, 4.974, 6.517], [5.766, 0.5, 7.106], [2.704, 7.233, 12.472], [5.678, 5.218, 14.59], [5.43, 6.338, 5.981], [4.28, 2.982, 5.702], [6.13, 2.36, 11.059], [6.027, 9.98, 8.356], [9.657, 0.68, 8.036], [5.037, 8.189, 18.029], [5.428, 6.012, 7.596], [2.886, 7.628, 7.832], [1.308, 4.886, 8.119], [6.06, 5.706, 13.067], [1.301, 6.373, 10.387], [9.919, 5.189, 6.325], [6.626, 0.151, 9.717], [8.787, 7.333, 11.407], [6.574, 5.019, 8.233], [10.076, 2.051, 8.831], [5.82, 3.424, 5.909], [9.912, 4.615, 9.76], [6.342, 0.76, 11.209], [2.448, 10.324, 12.475], [1.866, 7.634, 11.181], [6.456, 7.503, 5.552], [1.53, 3.138, 10.134], [10.182, 5.654, 13.225], [7.07, 8.876, 7.766], [0.655, 8.62, 11.753], [5.507, 3.833, 10.754], [6.482, 4.718, 9.803], [8.855, 6.555, 12.777], [3.459, 0.869, 11.752], [3.245, 2.419, 14.213], [3.097, 2.569, 7.942], [2.08, 8.963, 5.746], [1.762, 10.338, 6.576], [2.645, 7.499, 6.228], [8.332, 1.097, 7.226], [2.472, 10.2, 8.02], [7.482, 9.965, 5.406], [10.321, 6.966, 8.276], [2.672, 8.653, 10.24], [4.007, 6.961, 5.538], [0.438, 5.738, 9.194], [10.122, 10.467, 13.078], [2.395, 1.121, 5.822], [9.49, 10.034, 9.129], [4.085, 3.694, 10.024], [0.201, 0.15, 6.906], [9.241, 6.435, 7.154], [7.943, 5.784, 7.846], [10.391, 3.06, 10.08], [3.154, 8.936, 8.754], [3.213, 1.21, 10.21], [2.935, 2.684, 9.528], [5.884, 4.93, 5.254], [5.088, 4.578, 21.149], [5.09, 8.078, 21.142], [7.616, 1.085, 21.343], [7.056, 8.172, 18.435], [7.613, 8.083, 21.34], [3.832, 1.078, 22.726], [3.109, 1.29, 19.157], [9.081, 4.58, 22.738], [2.362, 8.075, 21.333], [2.069, 8.027, 17.645], [9.277, 5.605, 17.757], [-0.159, 1.091, 21.144], [3.918, 3.249, 19.038], [8.878, 1.558, 18.511], [3.833, 4.576, 22.731], [6.376, 3.436, 15.305], [9.86, 10.304, 18.652], [5.121, 2.83, 23.106], [2.484, 3.808, 14.679], [-0.163, 4.578, 21.155], [9.082, 8.081, 22.727], [1.389, 2.739, 16.15], [5.525, 4.587, 19.049], [2.682, 2.824, 23.16], [8.199, 4.543, 15.492], [-0.266, 10.238, 16.756], [-0.127, 9.833, 23.089], [6.977, 9.978, 17.105], [1.25, 9.829, 21.622], [-0.161, 8.077, 21.144], [2.366, 1.081, 21.335], [2.683, 9.826, 23.147], [1.5, 2.709, 19.572], [6.821, 1.104, 18.551], [2.29, 4.484, 19.047], [6.221, 10.112, 14.399], [7.932, 6.336, 23.159], [9.085, 1.082, 22.729], [5.092, 1.088, 21.147], [1.246, 2.828, 21.634], [0.165, 6.944, 16.042], [5.121, 9.829, 23.093], [6.732, 2.991, 19.395], [6.498, 6.331, 21.631], [8.682, 6.448, 15.794], [7.613, 4.582, 21.352], [3.58, 7.059, 14.974], [2.683, 6.331, 23.157], [3.374, 8.026, 19.19], [6.5, 9.833, 21.63], [4.86, 1.034, 17.969], [1.406, 6.307, 19.526], [5.374, 0.299, 16.073], [3.91, 9.666, 15.608], [3.83, 8.076, 22.721], [1.245, 6.326, 21.634], [7.934, 9.832, 23.158], [0.177, 7.042, 18.083], [-0.128, 6.333, 23.105], [6.497, 2.832, 21.636], [1.054, 9.903, 19.441], [7.016, 9.889, 19.57], [9.154, 8.323, 18.431], [4.682, 2.214, 15.012], [6.558, 6.34, 19.424], [3.87, 5.893, 18.611], [3.566, 9.894, 19.56], [10.049, 2.74, 15.542], [7.934, 2.831, 23.165], [5.121, 6.33, 23.098], [-0.127, 2.828, 23.108], [2.362, 4.577, 21.349], [5.943, 4.464, 17.098], [8.752, 3.461, 17.474], [1.653, 6.486, 14.354], [8.206, 0.324, 14.354], [4.325, 8.648, 13.599], [7.551, 2.406, 13.992], [4.925, 0.134, 11.844], [5.776, 7.247, 12.867], [2.177, 1.336, 14.784], [4.879, 6.501, 16.562], [7.688, 5.342, 12.851], [2.117, 1.314, 17.404], [8.629, 7.536, 14.084], [1.836, 9.806, 16.306], [9.061, 9.408, 11.058], [7.023, 2.022, 16.651], [1.442, 4.389, 17.279], [1.401, 8.835, 14.309], [7.069, 7.199, 16.589], [9.353, 3.536, 13.5]]}, "notes_on_the_results": {"known_limit": "Where our DFT code holds a lanthanide's 4f shell in the core, it uses pslibrary's PAW files with an added f projector. That projector was set by agreement with VASP, so a repeat in VASP isn't wholly independent. "}, "run_times": ["melt and quench of 2 cells with the learned potential PET-MAD, 64 runs (164 atoms): 2,499 to 4,549 s each on 4 vCPUs (AMD EPYC, Intel Xeon).", "r²SCAN relaxation in our DFT code, 127 runs (164 atoms): 147 to 1,082 s each on 16 vCPUs (AMD EPYC, Intel Xeon).", "HSE06 single point in our DFT code, 4 runs (164 atoms): 562 to 1,181 s each on 16 vCPUs (AMD EPYC, Intel Xeon)."]}